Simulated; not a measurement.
{"formula": "C30H38N6O2", "space_group": "P-1", "property": "band gap", "method": {"name": "HSE06, without phonons or spin–orbit coupling, but for the values that name the coupling", "program": "dft", "known_error": ""}, "notes": ["Coordinates of k are in the reciprocal axes of the conventional cell."], "structure": {"cell": {"a": 8.535, "b": 8.967, "c": 10.506, "alpha": 116.28, "beta": 98.19, "gamma": 103.08}, "sites": [["C", "2i", -0.0052, 0.3399, 0.1523], ["C", "2i", 0.0222, 0.1888, 0.6603], ["C", "2i", 0.038, 0.1409, 0.7709], ["C", "2i", 0.0959, 0.2872, 0.2471], ["C", "2i", 0.1359, 0.8505, 0.4337], ["C", "2i", 0.1724, 0.2731, 0.6414], ["C", "2i", 0.1906, 0.1717, 0.8572], ["C", "2i", 0.2157, 0.4459, 0.3893], ["C", "2i", 0.2893, 0.3981, 0.5003], ["C", "2i", 0.3278, 0.3047, 0.7269], ["C", "2i", 0.3407, 0.256, 0.8381], ["C", "2i", 0.3532, 0.6357, 0.097], ["C", "2i", 0.4254, 0.9585, 0.5073], ["C", "2i", 0.4359, 0.9082, 0.6191], ["C", "2i", 0.4999, 0.7708, 0.9667], ["H", "2i", 0.0098, 0.2046, 0.2757], ["H", "2i", 0.0762, 0.9249, 0.2154], ["H", "2i", 0.0915, 0.7754, 0.9482], ["H", "2i", 0.0787, 0.5844, 0.7856], ["H", "2i", 0.0745, 0.4216, 0.1188], ["H", "2i", 0.149, 0.5371, 0.4421], ["H", "2i", 0.1356, 0.8188, 0.5228], ["H", "2i", 0.1667, 0.2067, 0.1849], ["H", "2i", 0.1962, 0.1304, 0.9395], ["H", "2i", 0.2519, 0.5826, -0.0025], ["H", "2i", 0.3184, 0.5187, 0.3657], ["H", "2i", 0.3551, 0.3031, 0.4541], ["H", "2i", 0.3745, 0.5161, 0.6001], ["H", "2i", 0.3581, 0.5267, 0.1163], ["H", "2i", 0.3246, 0.7344, 0.1904], ["H", "2i", 0.3698, 0.7347, 0.909], ["H", "2i", 0.4393, 0.3642, 0.7067], ["H", "2i", 0.444, 0.0863, 0.9791], ["H", "2i", 0.436, 0.2889, 0.1161], ["O", "2i", 0.1494, 0.3191, 0.5362], ["N", "2i", 0.2759, 0.9235, 0.4163], ["N", "2i", 0.4318, 0.8597, 0.7045], ["N", "2i", 0.4913, 0.2908, 0.9268]], "relaxed_in": "r²SCAN+rVV10", "starting_structure": "a measured one from the Crystallography Open Database"}, "values": {"band_gap_eV": 1.66, "gap_type": "indirect", "valence_top_at": "Γ", "conduction_bottom_at": "zone-boundary point k = (0.5, 0, −0.5)", "least_direct_gap_eV": 1.72, "least_direct_gap_at": "zone-boundary point k = (0.5, 0, 0)", "band_gap_with_spin_orbit_eV": 1.66}, "ground_state": {"method": "r²SCAN+rVV10", "program": "dft", "energy_above_hull_meV_per_atom": 191, "band_gap_eV": 1.18, "magnetic_order": "none"}, "notes_on_the_results": {"notes": ["Spin–orbit coupling doesn't change the gap in r²SCAN on this structure, and so is taken not to change HSE06's.", "The remaining notes are on the crystal's structure and ground state.", "Its volume ends 8% smaller than in the measured structure from which it began. The calculation leaves out thermal and zero-point expansion."]}, "run_times": {"this_property": ["HSE06 single point with band energies (76 atoms, 18 k-points, bands at 7 k-points): 73 s on 32 vCPUs (Intel Xeon).", "r²SCAN single point, 2 runs (76 atoms): 22 s (72 k-points) and 24 s (18 k-points) on 16 vCPUs.", "r²SCAN single point with band energies, 2 runs (76 atoms, 18 k-points): 16 s (bands at 66 k-points) and 22 s (bands at 77 k-points) on 16 vCPUs (AMD EPYC).", "r²SCAN+SOC single point with band energies (76 atoms, 18 k-points, with a search for the band edges over many further k-points): 21 s on 16 vCPUs (AMD EPYC).", "Together these used 67 vCPU-minutes.", "Of these, the runs added for a study of the band edges with spin–orbit coupling (methods run: r²SCAN, r²SCAN+SOC) used 28 vCPU-minutes.", "A calculation may also rest on runs that weren't added for it."]}}